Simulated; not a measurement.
{"material": "Ir(001) on LaGaO₃(120) (orthorhombic perovskite structure)", "family": "metal films on oxides and halides", "design": {"metal": "Ir(001)", "substrate": "LaGaO3(120)"}, "interface": "Ir(001) on LaGaO₃(120) (orthorhombic perovskite structure)", "metal_structure": "fcc", "model": "A clean film on a clean face, at 0 K. It is strained to a common cell with at least six of its atoms to a layer, and never to a smaller one or a multiple of that, even where the two lattices match, so it usually meets the face at many different sites. The work of adhesion is the work to part them, or twice the metal's surface energy if that is less. The contact angle follows from it by the Young–Dupré equation.", "method": "r²SCAN+rVV10 with PAW at 450 eV, in the DFT code. The learned potential PET-MAD searched for the face's reconstruction and the film's placing, and DFT relaxed the lowest that it found, with the ceramic's lower half held and the film's outer layers rigid. There is no dipole correction. Each material's crystal and surface energy, and an insulator's band edges, were calculated once beforehand, and aren't among this design's timed runs.", "check_against_measurements": {"summary": "The work of adhesion was compared with published wetting, mostly read at second hand (Harding 1970, Ogino 1973, Li 1992, Gladkikh 2015, and others). Nearly all is of liquid drops, whose works were divided by 0.78, the median ratio of the liquids' measured tensions to the calculated surface energies. On 46 pairs, changes were 0.73 J/m² off, against 0.84 for predicting none, but changes of substrate alone were no better than predicting none, and Fe, Co and Ni on silica came out about 1 J/m² too low. So the least change is supported only for a change of metal. A single contact angle, fitted to all pairs, does better, at 0.60. Pairs that reacted in the laboratory were left out, though some are allowed here, such as Ti on MgO. The angle was not scored, and the height and the barrier are unchecked. Three pairs that were found later, on Y₂O₃ and BaTiO₃, were missed by 0.4 to 0.6 J/m², and leave those figures nearly as they are. Only 16 of the listed crystals were compared, so the rest are unchecked, as are films of Sb, Bi and compounds.", "properties": {"work of adhesion": {"bar": "missed, with an error in a change of 0.73 J/m² where at most 0.45 was allowed, and 73% of signs right where 80% were needed", "least_change_taken_as_resolved": "0.8 J/m²"}}, "failed": {"a work of adhesion's change between two substrates": "an error in a change of 0.68 J/m², against a bar of 0.45 and 0.60 for predicting no change"}}, "caution": "Some of these results are doubtful; see the notes after them.", "work_of_adhesion_J_per_m2": 1.88, "work_to_part_J_per_m2": 1.88, "work_to_part_before_sides_relax_J_per_m2": 3.93, "work_to_part_by_PET_MAD_J_per_m2": 1.12, "given_back_as_sides_relax_J_per_m2": {"film": 0.3, "ceramic": 1.76}, "contact_angle_degrees": 118, "metal_surface_energy_J_per_m2": 3.55, "ceramic_surface_energy_mean_of_both_faces_J_per_m2": 1.56, "first_layer_above_highest_ceramic_atom_angstrom": 1.48, "first_layer_to_nearest_ceramic_atom": {"Ir–O": {"least_angstrom": 1.91, "mean_angstrom": 2.7, "film_atoms": 10, "film_atoms_near_the_least": 5, "near_means_within_angstrom": 0.35}, "Ir–La": {"least_angstrom": 2.76, "mean_angstrom": 3.53, "film_atoms": 10, "film_atoms_near_the_least": 2, "near_means_within_angstrom": 0.35}, "Ir–Ga": {"least_angstrom": 2.4, "mean_angstrom": 3.34, "film_atoms": 10, "film_atoms_near_the_least": 3, "near_means_within_angstrom": 0.35}}, "in_the_top_angstrom_of_a_cell_of_the_bare_face": "2 O and 1 La", "area_angstrom2": 74.0, "film_principal_strains": [0.0157, -0.0095], "angle_as_laid_between_film_shortest_in_plane_bond_and_face_shortest_repeat_degrees": 0.0, "k_mesh": [5, 2, 1], "electron_barrier_with_HSE06_edges_eV": 2.67, "ceramic_HSE06_gap_on_its_mesh_eV": 5.53, "barrier_range_over_the_middle_atoms_eV": 0.66, "barrier_definition": "The bulk's HSE06 conduction edge, lined up on the electrostatic potential at the slab's middle atoms, less the slab's r²SCAN+rVV10 Fermi level. The range is the span of those atoms' line-ups. That span is between single sites of a thin, relaxed slab, and isn't the mean's error. In 173 test designs the innermost atoms alone moved the mean by at most about 0.25 eV.", "bulk_HSE06_and_r2SCAN_edges_seconds_on_16_CPUs": 175, "crystals": ["LaGaO₃ is indexed in Pnma, with a = 5.481 Å, b = 7.755 Å, c = 5.508 Å, as DFT relaxed it. It started from the Crystallography Open Database's entry 1526869, which PET-MAD relaxed first."], "structure_relaxed_by_PET_MAD": {"cell_angstrom": [[0.0, 5.508, 0.0], [-13.428, 0.0, 0.0], [0.0, 0.0, 27.816]], "elements": ["O", "O", "La", "O", "Ga", "Ga", "O", "La", "O", "O", "O", "O", "La", "O", "Ga", "Ga", "O", "La", "O", "O", "O", "O", "La", "O", "Ga", "Ga", "O", "La", "O", "O", "O", "O", "La", "O", "Ga", "Ga", "O", "La", "O", "O", "O", "O", "La", "O", "Ga", "Ga", "O", "La", "O", "O", "O", "O", "La", "O", "Ga", "Ga", "O", "La", "O", "O", "Ir", "Ir", "Ir", "Ir", "Ir", "Ir", "Ir", "Ir", "Ir", "Ir", "Ir", "Ir", "Ir", "Ir", "Ir", "Ir", "Ir", "Ir", "Ir", "Ir", "Ir", "Ir", "Ir", "Ir", "Ir", "Ir", "Ir", "Ir", "Ir", "Ir", "Ir", "Ir", "Ir", "Ir", "Ir", "Ir", "Ir", "Ir", "Ir", "Ir"], "positions_angstrom": [[-12.5, 0.548, 5.5], [-5.732, 4.667, 5.714], [-1.047, 5.444, 6.384], [-7.574, 2.326, 6.558], [-11.152, 5.506, 6.522], [-4.421, 0.019, 6.577], [-0.87, 3.146, 6.55], [-7.69, 0.042, 6.486], [-3.196, 1.364, 6.61], [-9.814, 4.277, 6.776], [-10.318, 1.453, 7.332], [-3.433, 4.195, 7.437], [-12.398, 2.671, 7.899], [-5.589, 0.497, 8.012], [-2.248, 2.703, 7.809], [-8.956, 2.759, 7.796], [-12.283, 5.054, 8.016], [-5.59, 2.873, 7.903], [-1.051, 1.226, 8.467], [-7.623, 4.105, 8.588], [-8.114, 1.268, 8.983], [-1.228, 4.042, 9.093], [-10.095, 0.018, 9.54], [-3.394, 2.343, 9.405], [-6.724, 0.02, 9.611], [-0.018, 5.489, 9.59], [-10.064, 3.145, 9.445], [-3.258, 5.47, 9.649], [-12.252, 1.498, 10.022], [-5.337, 4.251, 10.165], [-5.87, 1.524, 10.57], [-12.45, 4.201, 10.695], [-7.92, 2.746, 11.041], [-1.124, 0.328, 11.137], [-11.196, 2.8, 11.068], [-4.451, 2.712, 11.031], [-7.863, 5.168, 11.116], [-1.054, 2.752, 11.126], [-9.967, 1.444, 11.718], [-3.139, 3.989, 11.727], [-3.553, 1.236, 11.955], [-10.264, 4.236, 12.082], [-5.642, -0.018, 12.691], [-12.244, 2.408, 12.931], [-2.206, -0.011, 12.774], [-8.889, 5.504, 12.797], [-5.424, 3.015, 12.978], [-12.333, 5.457, 12.884], [-7.622, 1.387, 13.189], [-0.947, 4.106, 13.283], [-1.247, 1.444, 13.505], [-7.943, 3.986, 13.439], [-3.277, 2.777, 14.02], [-9.995, 0.323, 14.377], [-6.81, 2.735, 14.285], [-0.177, 2.733, 14.391], [-3.516, 5.209, 14.179], [-10.049, 2.76, 14.05], [-5.733, 0.321, 15.068], [-12.114, 4.265, 15.072], [-14.98, 2.878, 16.67], [-12.259, 2.768, 16.516], [-9.574, 2.888, 16.765], [-6.917, 2.885, 16.702], [-17.667, 2.863, 16.707], [-14.985, 5.629, 16.656], [-12.311, 5.67, 16.528], [-9.556, 5.638, 16.463], [-6.944, 5.643, 16.576], [-17.517, 5.576, 16.222], [-16.343, 4.292, 18.464], [-13.634, 4.267, 18.498], [-10.956, 4.282, 18.481], [-8.268, 4.334, 18.468], [-5.583, 4.277, 18.503], [-16.333, 1.484, 18.493], [-13.609, 1.493, 18.451], [-10.973, 1.476, 18.463], [-8.262, 1.457, 18.492], [-5.566, 1.464, 18.48], [-14.986, 2.881, 20.399], [-12.301, 2.881, 20.399], [-9.615, 2.881, 20.399], [-6.93, 2.881, 20.399], [-17.672, 2.881, 20.399], [-14.986, 5.635, 20.399], [-12.301, 5.635, 20.399], [-9.615, 5.635, 20.399], [-6.93, 5.635, 20.399], [-17.672, 5.635, 20.399], [-16.329, 4.258, 22.316], [-13.644, 4.258, 22.316], [-10.958, 4.258, 22.316], [-8.272, 4.258, 22.316], [-5.587, 4.258, 22.316], [-16.329, 1.504, 22.316], [-13.644, 1.504, 22.316], [-10.958, 1.504, 22.316], [-8.272, 1.504, 22.316], [-5.587, 1.504, 22.316]]}, "structure_relaxed_by_DFT": {"cell_angstrom": [[0.0, 5.508, 0.0], [-13.428, 0.0, 0.0], [0.0, 0.0, 27.816]], "elements": ["O", "O", "La", "O", "Ga", "Ga", "O", "La", "O", "O", "O", "O", "La", "O", "Ga", "Ga", "O", "La", "O", "O", "O", "O", "La", "O", "Ga", "Ga", "O", "La", "O", "O", "O", "O", "La", "O", "Ga", "Ga", "O", "La", "O", "O", "O", "O", "La", "O", "Ga", "Ga", "O", "La", "O", "O", "O", "O", "La", "O", "Ga", "Ga", "O", "La", "O", "O", "Ir", "Ir", "Ir", "Ir", "Ir", "Ir", "Ir", "Ir", "Ir", "Ir", "Ir", "Ir", "Ir", "Ir", "Ir", "Ir", "Ir", "Ir", "Ir", "Ir", "Ir", "Ir", "Ir", "Ir", "Ir", "Ir", "Ir", "Ir", "Ir", "Ir", "Ir", "Ir", "Ir", "Ir", "Ir", "Ir", "Ir", "Ir", "Ir", "Ir"], "positions_angstrom": [[-12.5, 0.548, 5.5], [-5.732, 4.667, 5.714], [-1.047, 5.444, 6.384], [-7.574, 2.326, 6.558], [-11.152, 5.506, 6.522], [-4.421, 0.019, 6.577], [-0.87, 3.146, 6.55], [-7.69, 0.042, 6.486], [-3.196, 1.364, 6.61], [-9.814, 4.277, 6.776], [-10.318, 1.453, 7.332], [-3.433, 4.195, 7.437], [-12.398, 2.671, 7.899], [-5.589, 0.497, 8.012], [-2.248, 2.703, 7.809], [-8.956, 2.759, 7.796], [-12.283, 5.054, 8.016], [-5.59, 2.873, 7.903], [-1.051, 1.226, 8.467], [-7.623, 4.105, 8.588], [-8.114, 1.268, 8.983], [-1.228, 4.042, 9.093], [-10.095, 0.018, 9.54], [-3.394, 2.343, 9.405], [-6.724, 0.02, 9.611], [-0.018, 5.489, 9.59], [-10.064, 3.145, 9.445], [-3.258, 5.47, 9.649], [-12.252, 1.498, 10.022], [-5.337, 4.251, 10.165], [-5.866, 1.523, 10.555], [-12.454, 4.202, 10.683], [-7.904, 2.752, 11.032], [-1.126, 0.34, 11.127], [-11.193, 2.802, 11.06], [-4.453, 2.717, 11.032], [-7.854, 5.168, 11.109], [-1.047, 2.75, 11.114], [-9.956, 1.443, 11.705], [-3.139, 4.002, 11.724], [-3.557, 1.233, 11.946], [-10.264, 4.243, 12.052], [-5.637, -0.01, 12.667], [-12.25, 2.411, 12.884], [-2.202, 0.002, 12.763], [-8.888, 5.509, 12.775], [-5.431, 3.021, 12.938], [-12.327, 5.467, 12.858], [-7.604, 1.381, 13.177], [-0.948, 4.119, 13.263], [-1.245, 1.467, 13.485], [-7.951, 3.976, 13.4], [-3.269, 2.785, 13.987], [-10.012, 0.313, 14.335], [-6.815, 2.752, 14.257], [-0.163, 2.754, 14.364], [-3.513, 5.253, 14.188], [-10.047, 2.767, 14.018], [-5.763, 0.17, 15.074], [-12.101, 4.238, 15.023], [-14.976, 2.858, 16.637], [-12.271, 2.753, 16.496], [-9.575, 2.862, 16.731], [-6.924, 2.848, 16.658], [-17.67, 2.845, 16.674], [-14.97, 5.607, 16.617], [-12.307, 5.646, 16.503], [-9.58, 5.63, 16.433], [-6.994, 5.614, 16.538], [-17.529, 5.57, 16.228], [-16.334, 4.257, 18.407], [-13.632, 4.249, 18.433], [-10.945, 4.254, 18.427], [-8.257, 4.302, 18.417], [-5.571, 4.258, 18.433], [-16.327, 1.447, 18.423], [-13.61, 1.457, 18.403], [-10.962, 1.447, 18.409], [-8.258, 1.42, 18.437], [-5.559, 1.428, 18.418], [-14.979, 2.853, 20.347], [-12.294, 2.853, 20.347], [-9.608, 2.853, 20.347], [-6.922, 2.853, 20.347], [-17.665, 2.853, 20.347], [-14.979, 5.606, 20.347], [-12.294, 5.606, 20.347], [-9.608, 5.606, 20.347], [-6.922, 5.606, 20.347], [-17.665, 5.606, 20.347], [-16.322, 4.23, 22.264], [-13.636, 4.23, 22.264], [-10.951, 4.23, 22.264], [-8.265, 4.23, 22.264], [-5.58, 4.23, 22.264], [-16.322, 1.476, 22.264], [-13.636, 1.476, 22.264], [-10.951, 1.476, 22.264], [-8.265, 1.476, 22.264], [-5.58, 1.476, 22.264]]}, "notes_on_the_results": {"warnings": ["This interface has reacted: the film has pulled 1 O out of place, breaking each one's shortest bond to the ceramic. So these works are not those of an intact interface."]}, "run_times": ["search of a film's placings with PET-MAD (100 atoms): 101 s on 16 vCPUs (AMD EPYC).", "r²SCAN+rVV10 relaxation of a slab, 5 runs (40 to 100 atoms): 32 to 631 s each on 16 vCPUs (AMD EPYC).", "r²SCAN+rVV10 levels of a slab (100 atoms): 117 s on 16 vCPUs (AMD EPYC)."]}